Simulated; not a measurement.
{"step": "Si• + NH₃ → Si–NH₂ + H", "site": "a dangling bond on Si, backed by two Si and one Ge", "place": "0.4 Å into the Si₀.₇₅Ge₀.₂₅ from interface 1, the upper (001) face of Si₀.₇₅Ge₀.₂₅ under SiO₂", "stack": "HfO₂/SiO₂ on Si₀.₇₅Ge₀.₂₅(001)", "series": ["a molecule that passivates one dangling bond and frees an H atom (at H104, a dangling bond on Si, backed by two Si and one Ge) in a stack of HfO₂/SiO₂ on Si₀.₇₅Ge₀.₂₅(001), by the molecule", "the step X• + NH₃ → X–NH₂ + H (X is the site's own atom), at the dangling bonds in a stack of HfO₂/SiO₂ on Si₀.₇₅Ge₀.₂₅(001)"], "model": "The clean cell has 289 atoms and is 10.9 × 10.9 Å in the plane. It repeats 16 Å of Si₀.₇₅Ge₀.₂₅, 6 Å of amorphous SiO₂, 10 Å of amorphous HfO₂ and 6 Å of amorphous SiO₂, with no vacuum. The cell is a periodic stack of 16 Å of Si₀.₇₅Ge₀.₂₅(001), at Si's r²SCAN lattice in the plane, and 10 Å of amorphous HfO₂, of about 9.5 g/cm³, with 6 Å of amorphous SiO₂ between them on each side. The alloy is ordered, and its outermost plane on each face is all Si. The channel's two faces have 24 Si–O and 4 Si–H bonds, and 2 Si–Si between their own atoms. The film has just enough oxygen to close every shell. The learned potentials NEP89 and PET-MAD melted the film and cooled it over about 160 ps, with restraints that kept the faces' chosen bonds, the layers and a small dipole, and kept it from crystallising. It was chosen from several such quenches for a clean gap and a weak field in the channel, in r²SCAN, as HfO₂/SiO₂ on Si(001), whose elements were then changed. r²SCAN made and undid 12 defects in it, to let it settle, and relaxed its atoms and its period. A real interface has many local structures, and this is only one model.", "method": "Plane-wave PAW DFT in our DFT code, with waves that fade out about a cutoff of 510 eV and end at 561, the one k-point (¼, ¼, ¼) and 0.01 eV of Gaussian smearing. A model of springs sketched routes for this step, with its possible partners and the sides from which they meet. PET-MAD and another learned potential followed those, and proposed 8 routes. The meta-GGA r²SCAN took a single point at each one's top, and relaxed the ends of each, with all atoms free in a fixed lattice. It ran a climbing-image nudged elastic band of five inner images on 3 of them, and the one with about the lowest top is given, with a preference for the named bonds and for low ends. The screened hybrid HSE06 then relaxed that route's ends and band again. The values in the double range-separated hybrid HISS and the long-range corrected hybrid LC-ωPBE are single points on HSE06's structures. The values in r²SCAN+rVV10 and the GGA RPBE are single points on r²SCAN's structures. The periodic images of each stage's fitted dipole are removed by this study's own model of layered dielectrics. Every functional's start, top and end were solved with a search for lower electronic states. This is one step at one site of one model, and another mechanism can be lower. The energies have no vibrations, tunnelling or temperature.", "known_errors": "Against 10 measured activation energies of H₂'s reaction with dangling bonds and of the H's loss, with zero-point terms, HSE06 was 0.35 eV off on average (16% of their size). That missed our marks, but beat predicting no change between like cases. The others' mean misses were: HISS 0.36 eV (17%), r²SCAN 0.39 eV (18%). At the Si and Ge of a channel, its barriers counted from H₂ in the gas were on average 0.33 eV too low (21%), and its energies to free an H atom 0.48 eV too high (18%). Some of the measured barriers count from H₂ dissolved in the oxide, which could move that first error by 0.1 eV (6%) either way. Those are all in Si, SiGe, SiC or SiO₂, and no other material's, passivant's or step's energy was checked. In 162 cases drawn at random, a wider search from another seed found a top over 0.1 eV lower in r²SCAN for 11, by up to 1.05 eV (65% of its barrier). In 124 cases, VASP's r²SCAN barrier on the same structures differed by 0.01 eV on average (0.9%). A site alone was relaxed once from the clean stack's structure, with no search for lower forms. ", "notes": ["In HSE06 and r²SCAN the step between the relaxed ends differs from its name, as Si93–N290 is bonded at both ends.", "In HSE06 and r²SCAN the H that is given off ends bonded to Hf140, and not as a free atom.", "The two paths differ in whether Hf239–O286 changes, so some of the functionals' spread may come from that.", "In HSE06, HISS, r²SCAN, r²SCAN+rVV10 and RPBE the end has a hole in the stack's own bands, or on atoms further from the site. Its energy then may depend on this thin cell, so no barrier or reaction energy uses it.", "In LC-ωPBE the end has spin or a change of bonds elsewhere in the stack. Its energy then depends on this thin cell, so no barrier or reaction energy uses it."], "conventions": "The reaction energy is the end's less the start's. Each is this route's own local minimum, with the reactants or the products side by side, and their lowest form can lie well under it. Atoms keep their numbers in the clean stack, but for added ones and the site's own H, which follow those, and z runs across the layers. Each near atom is given in one periodic image, so a bond may cross the cell's edge. An IAO charge is an atom's charge in our DFT code's intrinsic atomic orbitals.", "bonds_in_HSE06": {"broken": ["N290–H293"], "formed": ["Hf140–H293", "Hf239–O286"]}, "barrier_eV": {"HSE06": 1.57, "HISS": 1.55, "LC-ωPBE": 1.31, "r²SCAN": 1.42, "r²SCAN+rVV10": 1.41, "RPBE": 1.51}, "eV over the neutral dangling bond alone and NH₃ in the gas": {"start": {"HSE06": -0.66, "HISS": -0.6, "LC-ωPBE": -0.33, "r²SCAN": -0.77, "r²SCAN+rVV10": -1.01, "RPBE": -0.39}, "top": {"HSE06": 0.9, "HISS": 0.94, "LC-ωPBE": 0.98, "r²SCAN": 0.64, "r²SCAN+rVV10": 0.4, "RPBE": 1.12}}, "agreement_of_the_functionals": {"spread_of_the_barrier": "0.26 eV, or 17% of HSE06's barrier"}, "paths": {"HSE06": {"distance_along_it_angstrom": [0.0, 1.37, 2.6, 4.04, 5.06, 5.32, 6.71], "uncorrected_energy_eV": [0.0, 0.11, 1.54, 0.37, 0.23, 0.24, 0.18], "lengths_angstrom": {"Si93–N290": [1.95, 1.97, 1.8, 1.69, 1.69, 1.69, 1.7], "Hf140–H293": [4.16, 3.99, 2.91, 1.85, 1.82, 1.82, 1.83], "Hf239–O286": [2.84, 2.84, 2.89, 2.6, 2.2, 2.2, 2.2], "N290–H293": [1.02, 1.02, 1.72, 3.26, 3.65, 3.69, 3.71]}}, "r²SCAN": {"distance_along_it_angstrom": [0.0, 0.93, 1.88, 2.8, 3.89, 4.86, 6.0], "uncorrected_energy_eV": [0.0, 0.04, 0.23, 1.39, 0.33, -0.06, -0.12], "lengths_angstrom": {"Si93–N290": [1.96, 1.97, 2.01, 1.8, 1.7, 1.7, 1.7], "Hf140–H293": [4.15, 4.03, 3.81, 2.9, 1.9, 1.83, 1.83], "N290–H293": [1.02, 1.02, 1.02, 1.74, 2.93, 3.59, 3.71]}}}, "hydrogen's_vibrations_in_r²SCAN": {"moving_atoms_with_all_others_held": ["H293"], "harmonic_modes_per_cm": {"start": [1021, 1206, 3321], "top": ["402i", 575, 689], "end": [560, 696, 1699]}, "zero_point_energy_to_add_eV": {"barrier": {"H": -0.266, "D": -0.188}, "reverse_barrier": {"H": -0.105, "D": -0.074}, "reaction_energy": {"H": -0.161, "D": -0.114}}}, "rates": {"about": "Estimates as (kT/h) exp(−barrier/kT), with any zero-point term above, and with no entropy or tunnelling. They are for atoms that already lie as at that end, so the supply of a reactant isn't in them. A barrier under 0.15 eV has none, nor has a path with no top between its ends, or an end that is held or that lies over a dip. The isotope ratio is from the harmonic partition functions of the modes above. An error of 0.1 eV is a factor of 18 at 125 °C, and of 6 at 400 °C.", "forward at 125 °C": {"log10_per_second": {"HSE06": -3.6, "HISS": -3.3, "LC-ωPBE": -0.3, "r²SCAN": -1.7, "r²SCAN+rVV10": -1.6, "RPBE": -2.8}, "spread_in_decades": 3.3, "rate_over_that_with_D_for_every_moving_H": 8.3}, "forward at 400 °C": {"log10_per_second": {"HSE06": 3.4, "HISS": 3.5, "LC-ωPBE": 5.3, "r²SCAN": 4.5, "r²SCAN+rVV10": 4.6, "RPBE": 3.8}, "spread_in_decades": 1.9, "rate_over_that_with_D_for_every_moving_H": 3.3}}, "electrons_in_HSE06": {"gap of Si₀.₇₅Ge₀.₂₅, eV": 0.91, "start": {"iao_charges": {"N290": -0.71, "H291": 0.35, "H292": 0.35, "H293": 0.35, "Si93": 0.23}, "hirshfeld_spins": {"Si93": 0.13, "Si92": 0.08, "Si82": 0.05, "Ge87": 0.04}, "localised orbitals over the valence edge of Si₀.₇₅Ge₀.₂₅": [{"eV": 1.09, "spin": "up", "filling": 1.0, "largest_shares": {"Si93": 0.12, "Si92": 0.07, "Si82": 0.04, "Ge87": 0.04}}]}, "top": {"iao_charges": {"N290": -0.81, "H291": 0.33, "H292": 0.32, "H293": -0.04, "Si93": 0.41}, "hirshfeld_spins": {"H293": 0.49, "Hf140": 0.18, "N290": 0.15}, "localised orbitals over the valence edge of Si₀.₇₅Ge₀.₂₅": [{"eV": -0.81, "spin": "up", "filling": 1.0, "largest_shares": {"H293": 0.22, "N290": 0.11, "Si82": 0.04, "Hf140": 0.04}}, {"eV": 1.65, "spin": "down", "filling": 0.0, "largest_shares": {"H293": 0.16, "Hf140": 0.08, "N290": 0.03}}]}, "end": {"iao_charges": {"N290": -0.92, "H291": 0.32, "H292": 0.34, "H293": -0.3, "Si93": 0.51}, "hirshfeld_spins": {"Si70": 0.02, "Ge73": 0.02, "Si65": 0.02, "Ge74": 0.02}}}, "ends_in_HSE06": {"start": [{"atom": "N290", "bonds_angstrom": {"H293": 1.02, "H292": 1.02, "H291": 1.022, "Si93": 1.95}, "bond_angles_degrees": [106.3, 107.3, 107.4, 109.1, 112.2, 114.2]}, {"atom": "H291", "bonds_angstrom": {"N290": 1.022}}, {"atom": "H292", "bonds_angstrom": {"N290": 1.02}}, {"atom": "H293", "bonds_angstrom": {"N290": 1.02}}, {"atom": "Si93", "bonds_angstrom": {"N290": 1.95, "Si82": 2.333, "Si92": 2.386, "Ge87": 2.394}, "bond_angles_degrees": [103.3, 104.4, 109.5, 110.0, 113.7, 115.1]}], "end": [{"atom": "N290", "bonds_angstrom": {"H291": 1.008, "H292": 1.011, "Si93": 1.7}, "bond_angles_degrees": [110.1, 120.9, 122.3]}, {"atom": "H291", "bonds_angstrom": {"N290": 1.008}}, {"atom": "H292", "bonds_angstrom": {"N290": 1.011}}, {"atom": "H293", "bonds_angstrom": {"Hf140": 1.832}}, {"atom": "Si93", "bonds_angstrom": {"N290": 1.7, "Si82": 2.378, "Si92": 2.442, "Ge87": 2.444}, "bond_angles_degrees": [105.0, 105.2, 106.0, 109.1, 112.4, 118.3]}]}, "near_atoms_in_HSE06_angstrom": {"start": {"H293": [0.59, 1.08, -0.92], "N290": [0.28, 1.79, -1.57], "H292": [-0.51, 2.28, -1.14], "H291": [1.05, 2.47, -1.65], "O201": [1.49, 0.83, 1.59], "Hf140": [0.84, -0.45, 2.95], "Si93": [-0.16, 1.12, -3.35], "O103": [-2.68, -0.59, -1.69], "O214": [-3.18, 1.03, 0.31], "Si92": [-1.92, -0.48, -3.18], "O173": [-1.01, -1.01, 3.51], "Si138": [2.38, 2.18, 1.89], "O169": [0.77, -3.65, 0.94], "O289": [2.32, 3.11, 0.57], "Si254": [-3.1, 2.4, 1.17], "O139": [1.22, -2.58, 3.16], "O286": [0.26, 1.02, 4.22], "O120": [-2.46, 3.54, 0.23], "O252": [2.69, -0.67, 3.69], "Ge87": [1.92, 0.26, -4.18], "Si160": [0.15, -4.58, -0.23], "Si282": [1.22, -4.04, 2.45], "Si251": [2.7, 4.38, -0.34], "O105": [2.93, 3.86, -1.86], "Si82": [-0.91, 3.02, -4.48], "O220": [1.29, 5.17, -0.37], "O98": [-3.6, 3.03, -2.78], "Hf239": [-2.03, 2.69, 4.43], "Si119": [-2.56, 5.02, -0.4], "O101": [-2.08, 4.92, -1.93], "Si90": [-2.54, 4.16, -3.3], "Ge79": [0.52, -1.05, -5.76], "Ge74": [-2.22, 1.75, -6.02], "Si94": [3.52, 4.62, -3.21]}, "top, those over 0.1 Å from the start": {"H293": [0.0, 0.0, 0.0], "N290": [0.1, 1.21, -1.22], "H292": [-0.62, 1.78, -0.78], "H291": [0.99, 1.59, -0.9], "O201": [1.61, 0.94, 1.62], "Hf140": [0.78, -0.41, 2.77], "Si93": [-0.11, 1.06, -3.0], "Si138": [2.43, 2.29, 1.91], "O289": [2.31, 3.22, 0.61], "O252": [2.61, -0.68, 3.61], "O105": [3.04, 3.84, -1.85], "Si82": [-0.82, 2.93, -4.34], "O220": [1.34, 5.23, -0.53]}, "end, those over 0.1 Å from the start": {"H293": [0.25, -1.26, 0.93], "N290": [0.02, 1.61, -1.41], "H292": [0.05, 0.91, -0.68], "H291": [0.51, 2.43, -1.11], "O201": [1.41, 0.99, 1.69], "Hf140": [0.72, -0.64, 2.59], "Si93": [-0.11, 1.16, -3.05], "O173": [-0.96, -0.91, 3.65], "Si138": [2.31, 2.29, 1.97], "O169": [0.91, -3.91, 0.92], "O289": [2.25, 3.25, 0.66], "O139": [1.15, -2.69, 3.13], "O286": [-0.15, 1.41, 4.31], "O252": [2.57, -0.74, 3.52], "Si282": [1.22, -4.18, 2.49], "O105": [3.09, 3.76, -1.85], "Si82": [-0.85, 2.96, -4.42], "O220": [1.28, 5.11, -0.71]}}, "other_routes_in_r²SCAN": ["Its top lies 0.17 eV over the given one's, and in it Si93–N290 doesn't change as named.", "Its top lies 0.03 eV over the given one's, and in it Si93–N290 doesn't change as named."], "run_times": ["r²SCAN relaxation in our DFT code (289 atoms): 197 s on 16 vCPUs (AMD EPYC).", "r²SCAN single point with a search for lower states in our DFT code, 5 runs (288 to 292 atoms): 242 to 557 s each on 32 vCPUs (AMD EPYC, Intel Xeon).", "sketches of the reaction's routes from a model of springs: 7 s on 2 vCPUs (AMD EPYC).", "searches for saddles and their ends with a learned potential, and not DFT (292 atoms): 231 s on one shared H100.", "r²SCAN single point in our DFT code, 8 runs (292 atoms): 101 to 412 s each on 32 vCPUs (AMD EPYC, AMD EPYC 9755, Intel Xeon).", "r²SCAN relaxation of a reaction's end in our DFT code, 17 runs (288 to 292 atoms): 186 to 3,045 s each on 32 vCPUs (AMD EPYC, Intel Xeon).", "search of the reaction's routes with the learned potential PET-MAD (292 atoms): 769 s on 16 vCPUs (Intel Xeon).", "r²SCAN elastic band in our DFT code, 3 runs (292 atoms): 151 to 407 s each on one H100.", "HSE06 relaxation in our DFT code (289 atoms): 642 s on 32 vCPUs (AMD EPYC).", "HSE06 single point with a search for lower states in our DFT code, 2 runs (288 to 289 atoms): 65 to 87 s each on one H200.", "HSE06 relaxation of a reaction's end in our DFT code, 2 runs (292 atoms): 37 to 61 s each on one H100.", "HSE06 elastic band in our DFT code (292 atoms): 818 s on one H100.", "HSE06 single point with a search for lower states in our DFT code, 3 runs (292 atoms): 78 to 105 s each on one H100.", "HSE06 relaxation of a reaction's end in our DFT code (288 atoms): 34 s on one H200.", "HISS single point with a search for lower states in our DFT code, 4 runs (289 to 292 atoms): 105 to 126 s each on one H100.", "HISS single point with a search for lower states in our DFT code (288 atoms): 100 s on one H200.", "RPBE single point with a search for lower states in our DFT code, 5 runs (288 to 292 atoms): 91 to 604 s each on 32 vCPUs (AMD EPYC, Intel Xeon).", "r²SCAN+rVV10 single point with a search for lower states in our DFT code, 5 runs (288 to 292 atoms): 119 to 535 s each on 32 vCPUs (AMD EPYC).", "LC-ωPBE single point with a search for lower states in our DFT code, 3 runs (292 atoms): 157 to 558 s each on one H100.", "LC-ωPBE single point with a search for lower states in our DFT code, 2 runs (288 to 289 atoms): 144 to 150 s each on one H200.", "r²SCAN displacements of hydrogen in our DFT code, 3 runs (292 atoms): 360 to 1,222 s each on 32 vCPUs (AMD EPYC, Intel Xeon)."]}